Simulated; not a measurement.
{"formula": "Ba2SiSe4", "space_group": "P2_1/m", "property": "shifts of the vibrations at Γ with pressure", "method": {"name": "harmonic modes at Γ, from force constants by displacements in r²SCAN+rVV10, in cells with 2% less and more volume, with the shape and atoms relaxed", "program": "The DFT code, with our own scripts for the modes and their slopes", "known_error": "In our tests on 14 insulators without moments, half of 62 measured slopes, all under 10 cm⁻¹ per GPa, were met within 0.4, and nine in ten within 1.1."}, "notes": ["A Grüneisen parameter is −d ln ν/d ln V, and a slope is that times the frequency over the bulk modulus, both at zero pressure and 0 K.", "Under 50 cm⁻¹ neither a Grüneisen parameter nor a slope counts as a value, since a small error in the forces can change them much.", "In our tests, two codes' Grüneisen parameters differed by up to 0.15 for lines above 170 cm⁻¹, and mostly by up to 0.4 for those from 90 to 150, and none under 90 was compared. For a line near 90 cm⁻¹ that pressure softens fast, they were −5.9 and −4.4.", "Polar modes are taken at their transverse frequencies.", "The cell's angles change too, so the axes' changes needn't add up to the volume's.", "The remaining notes are on the crystal's structure and ground state.", "The gap in r²SCAN+rVV10 is typically 20 to 30% too narrow, by our tests."], "caution": "The crystal's structure or ground state is in some doubt; see the notes after the results.", "structure": {"cell": {"a": 6.878, "b": 7.03, "c": 9.194, "beta": 109.24}, "sites": [["Ba", "2e", 0.2088, 0.25, 0.0415], ["Ba", "2e", 0.2956, 0.25, 0.5813], ["Si", "2e", 0.8007, 0.25, 0.2148], ["Se", "2e", 0.589, 0.25, 0.3595], ["Se", "2e", 0.6444, 0.25, 0.9534], ["Se", "4f", 0.0112, 0.5052, 0.277]], "relaxed_in": "r²SCAN+rVV10", "starting_structure": "a calculated one from the Materials Project"}, "values": {"highest_mode_slope_cm-1_per_GPa": 7.3, "highest_mode_gruneisen_parameter": 0.52, "least_gruneisen_parameter_of_modes_from_50_cm-1": 0.1, "modes": [{"frequency_cm-1": 43, "symmetry": "Au", "allowed_in": "infrared", "gruneisen_parameter": null, "slope_cm-1_per_GPa": null, "kinetic_energy_and_motion": "Se 69%, Ba 30%"}, {"frequency_cm-1": 48, "symmetry": "Ag", "allowed_in": "Raman", "gruneisen_parameter": null, "slope_cm-1_per_GPa": null, "kinetic_energy_and_motion": "Ba 64%, Se 34%"}, {"frequency_cm-1": 52, "symmetry": "Bg", "allowed_in": "Raman", "gruneisen_parameter": 2.5, "slope_cm-1_per_GPa": 4.2, "kinetic_energy_and_motion": "Ba 74%, Se 26%"}, {"frequency_cm-1": 58, "symmetry": "Au", "allowed_in": "infrared", "gruneisen_parameter": 1.8, "slope_cm-1_per_GPa": 3.4, "kinetic_energy_and_motion": "Ba 97%"}, {"frequency_cm-1": 61, "symmetry": "Bg", "allowed_in": "Raman", "gruneisen_parameter": 1.9, "slope_cm-1_per_GPa": 3.8, "kinetic_energy_and_motion": "Se 90%; shifts SiSe₄ groups"}, {"frequency_cm-1": 64, "symmetry": "Bu", "allowed_in": "infrared", "gruneisen_parameter": 1.4, "slope_cm-1_per_GPa": 2.9, "kinetic_energy_and_motion": "Ba 86%"}, {"frequency_cm-1": 65, "symmetry": "Ag", "allowed_in": "Raman", "gruneisen_parameter": 1.0, "slope_cm-1_per_GPa": 2.0, "kinetic_energy_and_motion": "Se 53%, Ba 40%; shifts SiSe₄ groups"}, {"frequency_cm-1": 67, "symmetry": "Au", "allowed_in": "infrared", "gruneisen_parameter": 2.7, "slope_cm-1_per_GPa": 5.8, "kinetic_energy_and_motion": "Se 99%; turns SiSe₄ groups"}, {"frequency_cm-1": 72, "symmetry": "Ag", "allowed_in": "Raman", "gruneisen_parameter": 1.6, "slope_cm-1_per_GPa": 3.7, "kinetic_energy_and_motion": "Ba 72%, Se 27%"}, {"frequency_cm-1": 74, "symmetry": "Bg", "allowed_in": "Raman", "gruneisen_parameter": 1.0, "slope_cm-1_per_GPa": 2.4, "kinetic_energy_and_motion": "Se 75%, Ba 24%"}, {"frequency_cm-1": 76, "symmetry": "Bg", "allowed_in": "Raman", "gruneisen_parameter": 2.1, "slope_cm-1_per_GPa": 5.2, "kinetic_energy_and_motion": "Ba 79%, Se 20%"}, {"frequency_cm-1": 80, "symmetry": "Ag", "allowed_in": "Raman", "gruneisen_parameter": 0.9, "slope_cm-1_per_GPa": 2.2, "kinetic_energy_and_motion": "Ba 82%, Se 18%"}, {"frequency_cm-1": 87, "symmetry": "Bu", "allowed_in": "infrared", "gruneisen_parameter": 1.8, "slope_cm-1_per_GPa": 4.9, "kinetic_energy_and_motion": "Se 78%, Ba 22%; turns SiSe₄ groups"}, {"frequency_cm-1": 95, "symmetry": "Bg", "allowed_in": "Raman", "gruneisen_parameter": 0.9, "slope_cm-1_per_GPa": 2.8, "kinetic_energy_and_motion": "Se 90%; turns SiSe₄ groups"}, {"frequency_cm-1": 97, "symmetry": "Ag", "allowed_in": "Raman", "gruneisen_parameter": 2.3, "slope_cm-1_per_GPa": 7.1, "kinetic_energy_and_motion": "Se 60%, Ba 33%; shifts SiSe₄ groups"}, {"frequency_cm-1": 99, "symmetry": "Bu", "allowed_in": "infrared", "gruneisen_parameter": 2.1, "slope_cm-1_per_GPa": 6.7, "kinetic_energy_and_motion": "Ba 65%, Se 33%"}, {"frequency_cm-1": 103, "symmetry": "Ag", "allowed_in": "Raman", "gruneisen_parameter": 1.4, "slope_cm-1_per_GPa": 4.6, "kinetic_energy_and_motion": "Se 76%, Ba 23%"}, {"frequency_cm-1": 103, "symmetry": "Au", "allowed_in": "infrared", "gruneisen_parameter": 0.9, "slope_cm-1_per_GPa": 3.2, "kinetic_energy_and_motion": "Se 73%, Ba 24%"}, {"frequency_cm-1": 106, "symmetry": "Ag", "allowed_in": "Raman", "gruneisen_parameter": 1.2, "slope_cm-1_per_GPa": 4.1, "kinetic_energy_and_motion": "Se 51%, Ba 43%"}, {"frequency_cm-1": 108, "symmetry": "Bu", "allowed_in": "infrared", "gruneisen_parameter": 1.6, "slope_cm-1_per_GPa": 5.6, "kinetic_energy_and_motion": "Ba 50%, Se 46%"}, {"frequency_cm-1": 114, "symmetry": "Au", "allowed_in": "infrared", "gruneisen_parameter": 0.7, "slope_cm-1_per_GPa": 2.5, "kinetic_energy_and_motion": "Se 97%; bends SiSe₄ groups"}, {"frequency_cm-1": 116, "symmetry": "Bu", "allowed_in": "infrared", "gruneisen_parameter": 0.8, "slope_cm-1_per_GPa": 2.9, "kinetic_energy_and_motion": "Ba 64%, Se 29%"}, {"frequency_cm-1": 128, "symmetry": "Bg", "allowed_in": "Raman", "gruneisen_parameter": 0.9, "slope_cm-1_per_GPa": 3.5, "kinetic_energy_and_motion": "Se 87%; bends SiSe₄ groups"}, {"frequency_cm-1": 129, "symmetry": "Bu", "allowed_in": "infrared", "gruneisen_parameter": 1.0, "slope_cm-1_per_GPa": 4.2, "kinetic_energy_and_motion": "Se 90%; bends SiSe₄ groups"}, {"frequency_cm-1": 133, "symmetry": "Ag", "allowed_in": "Raman", "gruneisen_parameter": 1.2, "slope_cm-1_per_GPa": 5.0, "kinetic_energy_and_motion": "Se 68%, Ba 31%; bends SiSe₄ groups"}, {"frequency_cm-1": 133, "symmetry": "Bg", "allowed_in": "Raman", "gruneisen_parameter": 0.2, "slope_cm-1_per_GPa": 1.1, "kinetic_energy_and_motion": "Se 93%; bends SiSe₄ groups"}, {"frequency_cm-1": 134, "symmetry": "Au", "allowed_in": "infrared", "gruneisen_parameter": 0.3, "slope_cm-1_per_GPa": 1.2, "kinetic_energy_and_motion": "Se 92%; bends SiSe₄ groups"}, {"frequency_cm-1": 159, "symmetry": "Bu", "allowed_in": "infrared", "gruneisen_parameter": 0.5, "slope_cm-1_per_GPa": 2.6, "kinetic_energy_and_motion": "Se 87%; bends SiSe₄ groups"}, {"frequency_cm-1": 162, "symmetry": "Ag", "allowed_in": "Raman", "gruneisen_parameter": 0.5, "slope_cm-1_per_GPa": 2.7, "kinetic_energy_and_motion": "Se 95%; bends SiSe₄ groups"}, {"frequency_cm-1": 168, "symmetry": "Ag", "allowed_in": "Raman", "gruneisen_parameter": 0.7, "slope_cm-1_per_GPa": 3.6, "kinetic_energy_and_motion": "Se 88%; bends SiSe₄ groups"}, {"frequency_cm-1": 172, "symmetry": "Bu", "allowed_in": "infrared", "gruneisen_parameter": 0.61, "slope_cm-1_per_GPa": 3.4, "kinetic_energy_and_motion": "Se 91%; bends SiSe₄ groups"}, {"frequency_cm-1": 230, "symmetry": "Ag", "allowed_in": "Raman", "gruneisen_parameter": 0.51, "slope_cm-1_per_GPa": 3.8, "kinetic_energy_and_motion": "Se 99%; stretches Si–Se symmetrically"}, {"frequency_cm-1": 230, "symmetry": "Bu", "allowed_in": "infrared", "gruneisen_parameter": 0.51, "slope_cm-1_per_GPa": 3.8, "kinetic_energy_and_motion": "Se 99%; stretches Si–Se symmetrically"}, {"frequency_cm-1": 409, "symmetry": "Ag", "allowed_in": "Raman", "gruneisen_parameter": 0.1, "slope_cm-1_per_GPa": 1.3, "kinetic_energy_and_motion": "Si 84%, Se 16%; stretches Si–Se antisymmetrically"}, {"frequency_cm-1": 418, "symmetry": "Bu", "allowed_in": "infrared", "gruneisen_parameter": 0.14, "slope_cm-1_per_GPa": 1.9, "kinetic_energy_and_motion": "Si 84%, Se 15%; stretches Si–Se antisymmetrically"}, {"frequency_cm-1": 426, "symmetry": "Bg", "allowed_in": "Raman", "gruneisen_parameter": 0.44, "slope_cm-1_per_GPa": 6.0, "kinetic_energy_and_motion": "Si 82%, Se 17%; stretches Si–Se antisymmetrically"}, {"frequency_cm-1": 426, "symmetry": "Au", "allowed_in": "infrared", "gruneisen_parameter": 0.46, "slope_cm-1_per_GPa": 6.4, "kinetic_energy_and_motion": "Si 83%, Se 17%; stretches Si–Se antisymmetrically"}, {"frequency_cm-1": 430, "symmetry": "Ag", "allowed_in": "Raman", "gruneisen_parameter": 0.47, "slope_cm-1_per_GPa": 6.5, "kinetic_energy_and_motion": "Si 85%; stretches Si–Se antisymmetrically"}, {"frequency_cm-1": 434, "symmetry": "Bu", "allowed_in": "infrared", "gruneisen_parameter": 0.52, "slope_cm-1_per_GPa": 7.3, "kinetic_energy_and_motion": "Si 85%, Se 15%; stretches Si–Se antisymmetrically"}], "bulk_modulus_GPa": 31, "percent_change_of_axes_for_1_percent_of_volume": {"a": 0.49, "b": 0.31, "c": 0.14}}, "ground_state": {"method": "r²SCAN+rVV10", "program": "dft", "energy_above_hull_meV_per_atom": 0, "magnetic_order": "none"}, "notes_on_the_results": {"notes": ["A separate calculation of its harmonic spectrum, by frozen waves, found no imaginary mode at its own wavevectors.", "The remaining notes are on the crystal's structure and ground state.", "Learned potentials relaxed some other structures of this formula and put them higher, and DFT didn't calculate them, so one may still be lower."]}, "run_times": {"this_property": ["r²SCAN+rVV10 relaxation in a fixed cell, 7 runs (14 atoms, 96 k-points): from 14 s (2 steps) to 28 s (5 steps) on 16 vCPUs (AMD EPYC), summing to 2.4 min.", "r²SCAN+rVV10 finite-difference Γ-point phonons with their ground state, 3 runs (14 atoms, 36 k-points): 1.7 to 2.8 min each on 16 vCPUs, summing to 6.4 min.", "Together these used 2.3 vCPU-hours."]}}